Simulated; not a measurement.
{"subject": "Diffusion of one In adatom at a close-packed step of V(110)", "series": ["Adatoms at a close-packed step of V(110), in which the adatom changes", "In adatoms at a close-packed step of metals' bcc (110) faces, in which the substrate's metal changes"], "substrate": "The cell has V₈₀ and one adatom, in 10.25 × 11.07 Å at 90°, and is 24.1 Å high. It was cut from the bcc crystal (a = 2.959 Å in PBEsol), with close-packed rows along x, and its lowest 40 atoms are held. The slab is the vicinal (5 4 1) face, whose straight steps have no kinks and lie only four or five rows apart. In PBEsol the slab's moments of over 0.3 μB are all parallel. The clean slab was relaxed in each semilocal method, also from one random shake, which found nothing lower by over 0.02 eV. No other reconstruction was tried, whatever the real face does.", "method": {"PBEsol": "Plane-wave PAW in the DFT code, with a cutoff of 420 eV (the middle of a smooth one), 3 × 3 k-points centred on Γ, Gaussian smearing of 0.15 eV extrapolated to zero, and a dipole correction. Spin is collinear, with a free moment. Each site and saddle is converged to 0.03 eV/Å on DFT's own forces, and each saddle's DFT curvature along its path is negative or nearly zero, unless a doubt says otherwise. Forces had an SCF tolerance of 1e-6 eV an atom, which is looser than the default. Each energy had the default, and the program's search for lower electronic states. In a magnetic slab that search keeps the order of the slab's moments.", "r²SCAN+rVV10": "Converged in the same way at its own lattice constant (+0.6%), with a cutoff of 450 eV. PBEsol's points didn't give its barriers, so it had a search of its own, from those paths.", "RPBE": "Converged in the same way at its own lattice constant (+2.1%), with a cutoff of 420 eV. PBEsol's points didn't give its barriers, so it had a search of its own, from those paths.", "search": "The learned potential PET-OMat-S v1.0.0, corrected to this case's 102 PBEsol points, proposed the structures. From 21 unlike places it found 5 sites and traced 9 paths between sites, and 2 exchanges with one surface atom, of which DFT followed the lowest if it came within about 0.6 eV of the hops. Every energy here is DFT's, but which sites a saddle joins, and the stability of each point in other directions, rest on that corrected potential.", "left_out": "The energies have no zero-point or thermal part, and no spin–orbit coupling. The cell is neutral, and the surface has no defects but those named."}, "known_errors": ["Against 5 measured barriers along steps, r²SCAN+rVV10's median error is 35% (0.27 eV), and against 10 measured Ehrlich–Schwoebel barriers it is 0.15 eV (120% of their mean size), with 0.68 eV the worst. PBEsol's are 39% and 136%, and RPBE's 30% and 98%. Always guessing the median measured value would err by 18% and 0.05 eV (44%), so both miss our marks. It was noticed afterwards that one measured descent probably counts from a trap at the step's brink. Counted so, r²SCAN+rVV10's median error falls to 0.10 eV (85%), which still misses. Real steps have kinks, at which descent can be easier. On flat faces, mostly of metals, r²SCAN+rVV10's barriers have a median error of 26% against 87 measurements, which misses our mark of 20%.", "Against 26 measured adsorption energies of metal atoms, nearly all on metals, r²SCAN+rVV10's median error is 26% (0.53 eV; always guessing the measured median gives 15%), and it binds too strongly in 21. That misses our mark of 10%.", "A harder search from other starts, begun on another potential, was made for 7 random cases of this sort (1 slower one had not ended, and may do worse). It changed none of 27 barriers by over 0.03 eV, and 1 more had a value in only one of the searches. Rearranged structures are only met by chance, and it met one over 0.1 eV below the usual search's lowest in none of those cases.", "In 4 random cases at steps, one more layer with a finer k-mesh and more vacuum changed barriers by a mean of 0.02 eV (4% of their mean size) and at most 0.05 eV, and adsorption energies by a mean of 0.01 eV (1% or less of their mean size) and at most 0.01 eV. It changed one case's Ehrlich–Schwoebel barriers by more, from +0.09 to -0.06 eV by a hop, and from -0.07 to -0.16 by exchange. Wider terraces weren't tried. "], "meanings": "An adsorption energy is from the clean slab and the free atom, and is negative where the atom binds. The terrace's hop runs along the step, between the first and second rows behind the edge's own. A barrier for descending counts from the lowest site at the brink, or from the terrace's if the brink has none. An Ehrlich–Schwoebel barrier is the descent's saddle less that of the terrace's hop. In an exchange the adatom takes the place of an atom of the edge, and pushes it out to the step's foot. Exchange on the terrace and along the foot isn't covered, though on some (100) faces it is the terrace's easier move.", "doubts": ["Some of these results are doubtful; see the notes after them."], "energies_eV": {"barrier for hopping on the terrace": {"PBEsol": 0.058, "RPBE": 0.028}, "barrier for hopping along the step's foot": {"PBEsol": 0.169, "r²SCAN+rVV10": 0.154, "RPBE": 0.131}, "barrier for descending by a hop": {"PBEsol": 0.658, "r²SCAN+rVV10": 0.76, "RPBE": 0.566}, "Ehrlich–Schwoebel barrier, by a hop": {"PBEsol": 0.609, "r²SCAN+rVV10": 0.801, "RPBE": 0.591}, "barrier for descending by exchange": {"PBEsol": 0.392, "r²SCAN+rVV10": 0.385, "RPBE": 0.437}, "Ehrlich–Schwoebel barrier, by exchange": {"PBEsol": 0.344, "r²SCAN+rVV10": 0.425, "RPBE": 0.463}, "energy at the step's foot, from the terrace": {"PBEsol": -0.728, "r²SCAN+rVV10": -0.331, "RPBE": -0.47}, "adsorption energy at the step's foot": {"PBEsol": -3.867, "r²SCAN+rVV10": -3.561, "RPBE": -2.951}}, "agreement_between_methods": ["The barrier for hopping along the step's foot spans 0.038 eV among these 3 methods, or 25% of their mean size.", "The adsorption energy at the step's foot spans 0.916 eV among these 3 methods, or 26% of their mean size.", "Of descent by a hop and descent by exchange, descent by exchange is lower in PBEsol, r²SCAN+rVV10 and RPBE.", "They agree on the sign of each energy that more than one of them gives."], "rates_per_second": {"about": "At 25, 100, 250 and 400 °C, for crossing one copy of that saddle from the site that its barrier counts from, by transition-state theory with no tunnelling or recrossing. Every method takes PBEsol's prefactors, which treat the adatom alone, on a held slab, as a quantum harmonic oscillator. The prefactors haven't been checked against measurements, and an error of 0.1 eV in a barrier changes a rate 49-fold at 25 °C and 5.6-fold at 400 °C.", "hopping on the terrace": {"prefactor": "8.5e11, 8.5e11, 8.5e11, 8.5e11 (from vibrations of 0.7, 1.4 and 3.0 THz at the site, and 1.1 and 3.0 THz across the saddle)", "note": "The barrier is under 3 kT from 25 °C in PBEsol and RPBE, and from 250 °C in r²SCAN+rVV10. The motion is then no longer by separate hops, and the rate is only a scale.", "PBEsol": "8.9e10, 1.4e11, 2.3e11, 3.1e11", "r²SCAN+rVV10": "2.0e10, 4.2e10, 9.9e10, 1.6e11", "RPBE": "2.9e11, 3.6e11, 4.6e11, 5.2e11", "fastest_over_slowest": "15, 8.5, 4.6, 3.3"}, "hopping along the step's foot": {"prefactor": "1.6e12, 1.6e12, 1.6e12, 1.6e12 (from vibrations of 1.5, 3.1 and 3.4 THz at the site, and 2.9 and 3.5 THz across the saddle)", "note": "The barrier is under 3 kT from 250 °C in RPBE, and from 400 °C in PBEsol and r²SCAN+rVV10. The motion is then no longer by separate hops, and the rate is only a scale.", "PBEsol": "2.2e9, 8.4e9, 3.8e10, 8.7e10", "r²SCAN+rVV10": "4.0e9, 1.3e10, 5.3e10, 1.1e11", "RPBE": "9.8e9, 2.7e10, 8.8e10, 1.7e11", "fastest_over_slowest": "4.4, 3.3, 2.3, 1.9"}, "descending by a hop": {"prefactor": "2.2e12, 2.2e12, 2.2e12, 2.2e12 (from vibrations of 1.1, 1.6 and 3.3 THz at the site, and 1.0 and 2.8 THz across the saddle)", "PBEsol": "1.7e1, 2.9e3, 1.0e6, 2.6e7", "r²SCAN+rVV10": "3.2e-1, 1.2e2, 1.1e5, 4.5e6", "RPBE": "6.0e2, 5.0e4, 7.8e6, 1.3e8", "fastest_over_slowest": "1.9e3, 4.2e2, 74, 28"}, "descending by exchange": {"prefactor": "8.5e11, 8.5e11, 8.5e11, 8.5e11 (assumed to be that for hopping on the terrace, so these rates may be tenfold off or more)", "PBEsol": "2.0e5, 4.3e6, 1.4e8, 9.9e8", "r²SCAN+rVV10": "2.6e5, 5.4e6, 1.7e8, 1.1e9", "RPBE": "3.5e4, 1.1e6, 5.2e7, 4.5e8", "fastest_over_slowest": "7.6, 5, 3.2, 2.5"}}, "sites_and_saddles_in_PBEsol": {"terrace site": {"nearest_neighbours_A": "1 V at 2.73, 1 V at 2.80, 1 V at 2.98, 1 V at 3.17", "distance_beyond_the_edge's_row_A": -3.72, "height_over_the_edge's_row_A": 2.42, "most_displaced_atom_of_the_slab": "V, by 0.05 Å", "adatom's_Bader_charge_e": -0.08, "adatom's_Hirshfeld_moment_muB_along_the_top_layer's": 0.01, "change_in_the_work_function_eV": -0.18, "atoms_around_the_adatom_A": "In 0.00 0.00 0.00; V 0.94 0.59 -2.49; V -0.81 -1.80 -1.99; V -1.62 0.59 -2.43; V 1.72 -1.79 -1.97; V 0.12 2.96 -2.77"}, "saddle on the terrace": {"energy_over_the_terrace_site_eV": 0.058, "nearest_neighbours_A": "1 V at 2.68, 1 V at 2.80", "distance_beyond_the_edge's_row_A": -3.71, "height_over_the_edge's_row_A": 2.47, "most_displaced_atom_of_the_slab": "V, by 0.12 Å", "adatom's_Bader_charge_e": -0.04, "adatom's_Hirshfeld_moment_muB_along_the_top_layer's": 0.0, "change_in_the_work_function_eV": -0.19, "adatom's_rough_share_of_the_motion_along_the_path": 0.98, "atoms_around_the_adatom_A": "In 0.00 0.00 0.00; V -0.33 0.62 -2.59; V 0.53 -1.83 -2.06; V -2.02 -1.73 -1.99; V 2.23 0.55 -2.42; V -2.88 0.61 -2.46; V 3.07 -1.81 -2.01"}, "site at the brink": {"energy_over_the_terrace_site_eV": 0.009, "nearest_neighbours_A": "1 V at 2.75, 1 V at 2.76, 1 V at 2.88, 1 V at 3.13", "distance_beyond_the_edge's_row_A": -1.23, "height_over_the_edge's_row_A": 2.37, "most_displaced_atom_of_the_slab": "V, by 0.24 Å", "adatom's_Bader_charge_e": -0.11, "adatom's_Hirshfeld_moment_muB_along_the_top_layer's": 0.0, "change_in_the_work_function_eV": -0.09, "atoms_around_the_adatom_A": "In 0.00 0.00 0.00; V -0.50 -1.74 -2.07; V 1.11 0.69 -2.43; V -1.44 0.68 -2.40; V 1.87 -1.56 -1.97; V -3.13 -1.42 -2.03; V 0.26 3.05 -2.82"}, "saddle of the descent by a hop": {"energy_over_the_terrace_site_eV": 0.668, "nearest_neighbours_A": "1 V at 2.75, 1 V at 2.84", "distance_beyond_the_edge's_row_A": 1.17, "height_over_the_edge's_row_A": 2.15, "most_displaced_atom_of_the_slab": "V, by 0.08 Å", "adatom's_Bader_charge_e": 0.08, "adatom's_Hirshfeld_moment_muB_along_the_top_layer's": 0.0, "change_in_the_work_function_eV": -0.18, "adatom's_rough_share_of_the_motion_along_the_path": 0.93, "atoms_around_the_adatom_A": "In 0.00 0.00 0.00; V -1.12 0.75 -2.39; V 1.42 0.78 -2.33; V 0.58 -0.88 -3.89; V 0.53 3.06 -2.62; V -3.73 0.75 -2.31"}, "saddle of the descent by exchange": {"energy_over_the_terrace_site_eV": 0.402, "nearest_neighbours_A": "1 V at 2.71, 1 V at 2.72, 1 V at 2.78, 1 V at 2.86, 1 V at 2.98", "distance_beyond_the_edge's_row_A": -0.6, "height_over_the_edge's_row_A": 1.5, "most_displaced_atom_of_the_slab": "V, by 1.51 Å, with its neighbours 1 V at 2.01 Å", "adatom's_Bader_charge_e": -0.42, "adatom's_Hirshfeld_moment_muB_along_the_top_layer's": 0.0, "change_in_the_work_function_eV": 0.01, "adatom's_rough_share_of_the_motion_along_the_path": 0.2, "atoms_around_the_adatom_A": "In 0.00 0.00 0.00; V -0.10 -2.38 -1.28; V -1.15 1.77 -1.72; V 1.62 1.56 -1.65; V 2.42 -0.81 -1.30; V -2.52 -0.69 -1.43; V 0.70 -0.11 -3.23; V -1.86 0.00 -3.45; V -1.02 -2.49 -3.06; V 1.64 -2.47 -2.96"}, "site at the step's foot": {"energy_over_the_terrace_site_eV": -0.728, "nearest_neighbours_A": "1 V at 2.75, 1 V at 2.77, 1 V at 2.80, 1 V at 3.00, 1 V at 3.02, 1 V at 3.09", "distance_beyond_the_edge's_row_A": 2.57, "height_over_the_edge's_row_A": 0.4, "most_displaced_atom_of_the_slab": "V, by 0.19 Å", "adatom's_Bader_charge_e": -0.29, "adatom's_Hirshfeld_moment_muB_along_the_top_layer's": 0.0, "change_in_the_work_function_eV": 0.03, "atoms_around_the_adatom_A": "In 0.00 0.00 0.00; V -0.73 -1.65 -2.08; V -0.73 2.55 -0.80; V 0.95 0.87 -2.49; V 1.63 2.39 -0.80; V -1.63 0.82 -2.41; V 1.82 -1.53 -1.98; V -3.29 2.29 -0.92; V -3.27 -1.52 -1.99"}, "saddle along the step's foot": {"energy_over_the_terrace_site_eV": -0.559, "nearest_neighbours_A": "1 V at 2.75, 2 V at 2.76, 2 V at 3.22", "distance_beyond_the_edge's_row_A": 2.6, "height_over_the_edge's_row_A": 0.45, "most_displaced_atom_of_the_slab": "V, by 0.20 Å", "adatom's_Bader_charge_e": -0.23, "adatom's_Hirshfeld_moment_muB_along_the_top_layer's": 0.0, "change_in_the_work_function_eV": 0.03, "adatom's_rough_share_of_the_motion_along_the_path": 0.91, "atoms_around_the_adatom_A": "In 0.00 0.00 0.00; V -0.45 0.88 -2.56; V 0.54 -1.64 -2.15; V 0.37 2.60 -0.87; V -2.03 2.33 -0.91; V -2.00 -1.49 -2.03; V 2.12 0.87 -2.45; V 2.86 2.45 -0.87; V 3.05 -1.53 -2.03; V -2.99 0.86 -2.52"}}, "clean_surface": {"work_function_eV": {"PBEsol": 4.48, "r²SCAN+rVV10": 4.45, "RPBE": 4.24}, "largest_Hirshfeld_moment_of_an_atom_muB": {"PBEsol": 0.64, "r²SCAN+rVV10": 2.31, "RPBE": 1.67}}, "free_atom": {"moment_muB": {"PBEsol": 1.0, "r²SCAN+rVV10": 1.0, "RPBE": 1.0}}, "notes_on_the_results": {"doubts": ["The search in r²SCAN+rVV10 and RPBE ended with a site or path that DFT hadn't converged and that might change a barrier.", "For the site at the step's foot, the program warned in r²SCAN+rVV10 that a lower magnetic order may exist.", "For the clean slab, the program warned in RPBE of saddle point."]}, "run_times": ["r²SCAN+rVV10 relaxation of a bulk metal in the DFT code (1 atoms): 10 s on 8 vCPUs (AMD EPYC).", "r²SCAN+rVV10 relaxation of a clean slab (80 atoms): 12,886 s on 16 vCPUs (AMD EPYC).", "PBEsol relaxation of a bulk metal in the DFT code (1 atoms): 11 s on 8 vCPUs (AMD EPYC).", "PBEsol relaxation of a clean slab, 2 runs (80 atoms): 578 to 2,533 s each on 16 vCPUs (Intel Xeon).", "search for sites and paths on the learned potential PET-OMat-S v1.0.0 (81 atoms): 372 s on 8 vCPUs (AMD EPYC).", "PBEsol single points that steer the search in the DFT code, 15 runs (81 atoms): 12 to 25 s each on one H100.", "search for sites and paths on the learned potential PET-OMat-S v1.0.0, corrected to the DFT points so far, 21 runs (81 atoms): 249 to 4,948 s each on 8 vCPUs (AMD EPYC, Intel Xeon).", "PBEsol points that settle a minimum, and its search for lower states, in the DFT code, 3 runs (81 atoms): 54 to 67 s each on one H100.", "PBEsol points that settle a saddle, and its search for lower states, in the DFT code, 7 runs (81 atoms): 65 to 201 s each on one H100.", "PBEsol single point of a clean slab, with the search for lower states, in the DFT code (80 atoms): 1,131 s on 16 vCPUs (Intel Xeon 6975P-C).", "PBEsol states of a free atom in the DFT code (1 atoms): 49 s on 8 vCPUs (AMD EPYC).", "PBEsol single points for the adatom's vibrations in the DFT code, 6 runs (81 atoms): 33 to 45 s each on one H100.", "r²SCAN+rVV10 single point of a clean slab, with the search for lower states, in the DFT code (80 atoms): 1,281 s on 16 vCPUs (AMD EPYC 9755).", "r²SCAN+rVV10 states of a free atom in the DFT code (1 atoms): 169 s on 8 vCPUs (AMD EPYC).", "r²SCAN+rVV10 points that settle a minimum, and its search for lower states, in the DFT code, 12 runs (81 atoms): 66 to 157 s each on one H100.", "r²SCAN+rVV10 points that settle a saddle, and its search for lower states, in the DFT code, 29 runs (81 atoms): 48 to 415 s each on one H100.", "r²SCAN+rVV10 single points that steer the search in the DFT code, 22 runs (81 atoms): 14 to 53 s each on one H100.", "search for sites and paths on the learned potential PET-OMat-S v1.0.0, corrected to the DFT points so far, 9 runs (81 atoms): 319 to 1,278 s each on 16 vCPUs (AMD EPYC, Intel Xeon).", "RPBE relaxation of a bulk metal in the DFT code (1 atoms): 10 s on 8 vCPUs (AMD EPYC).", "RPBE relaxation of a clean slab, 2 runs (80 atoms): 607 to 1,824 s each on 16 vCPUs (AMD EPYC 9755, Intel Xeon 6975P-C).", "RPBE single point of a clean slab, with the search for lower states, in the DFT code (80 atoms): 1,165 s on 16 vCPUs (Intel Xeon 6975P-C).", "RPBE states of a free atom in the DFT code (1 atoms): 86 s on 8 vCPUs (AMD EPYC).", "RPBE points that settle a minimum, and its search for lower states, in the DFT code, 13 runs (81 atoms): 65 to 180 s each on one H100.", "RPBE points that settle a saddle, and its search for lower states, in the DFT code, 19 runs (81 atoms): 65 to 675 s each on one H100.", "RPBE single points that steer the search in the DFT code, 15 runs (81 atoms): 22 to 64 s each on one H100."]}